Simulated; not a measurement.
{"material": "amorphous Si₅₂La₃₅Al₁₃ oxide", "nominal_atomic_percent": {"Al": 4.71, "La": 12.68, "O": 63.77, "Si": 18.84}, "how_its_cells_were_made": "The learned potential PET-MAD-S 1.6 cooled 6 melts of about 101 atoms (starting temperature 3900 to 4200 K) at 85 to 93 K/ps, with its pressure corrected to DFT's, to 45% of their starting temperature, and then to 300 K in a few ps. VASP, in r²SCAN+rVV10 without spin, then relaxed each glass's atoms and volume at 0 K. Springs kept the hot anions from pairing. So fast a quench leaves more disorder than a real glass has, and the composition may really crystallise or unmix.", "cells": 6, "density": {"method": "The volume that VASP's r²SCAN+rVV10 gave after the learned potential's quench.", "known_error": "It was 4% from the measured density (root mean square) in 45 oxide glasses and dense films.", "g_per_cm3": 4.11}, "thermal_conductivity": {"method": "Calculated by the harmonic theory of Allen and Feldman, in r²SCAN+rVV10 without spin, by our plane-wave PAW DFT code. That relaxed each cell's atoms again at its volume, to 0.003 eV/Å, and found its force constants by perturbation theory, at 500 eV and Γ. They were interpolated to 4×4×4 wavevectors, with the long-ranged forces of the Born charges. A mode's diffusivity sums its couplings to the others by the heat flux, and we gave that sum's delta function a Gaussian's standard deviation of 1.2 to 1.3 meV, which is four spacings of the lower half of the modes. The modes have Bose–Einstein statistics, and the structure is frozen at every temperature. Anharmonicity, the long free paths of sound waves, any electrons' heat and a film's interfaces are left out.", "known_error": "It usually reads low, and it failed its check on films. For about 55 bulk oxide glasses at room temperature, it gave a median 0.8 of the measured value, and 0.65 to 1.1 for eight in ten. About a quarter of those were measured as diffusivities, which we multiplied by our own heat capacities. For 19 oxide and nitride films the median was 0.8 too, but that range was 0.5 to 1.6, and it predicted the changes between one laboratory's films no better than assuming none. In–Zn and In–Ga–Zn oxides read 0.45 to 0.75, and no oxide of Hf or Zr could be checked. Other temperatures are nearly unchecked, and the cold values can be much lower still, as Si₃N₄'s was at 100 K.", "numerical_tests": "In tests on three to fourteen oxide cells each, other k-points, a higher cutoff or HSE06 moved the value at 300 K by under 2%. Twice the atoms moved Al₂O₃'s by 2%, and SiO₂'s by −1 ± 8%. VASP's force constants, with our own sum, agreed within 3% in two cells.", "cautions": ["Some of these results are doubtful; see the notes after them."], "at_300_k_w_per_m_k": 0.661, "its_standard_error_over_the_cells": 0.02, "by_cell_at_300_k_w_per_m_k": {"1": 0.666, "2": 0.609, "3": 0.745, "4": 0.646, "5": 0.66, "6": 0.64}, "thermal_diffusivity_at_300_k_mm2_per_s": 0.329, "by_temperature_w_per_m_k": {"100 K": 0.357, "150 K": 0.476, "200 K": 0.559, "250 K": 0.617, "300 K": 0.661, "400 K": 0.719, "500 K": 0.755, "600 K": 0.779}, "notes_on_the_results": {"cautions": ["In cell 4, some interpolated modes away from Γ are imaginary, and are left out."]}}, "minimum_thermal_conductivity": {"method": "Cahill and Pohl's formula, for comparison, with the speeds of sound from Voigt's averages of VASP's r²SCAN+rVV10 elastic constants. For those a learned potential proposed how the ions follow a strain.", "known_error": "For about 75 oxides and nitrides, the value at 300 K was a median 1.0 times the measured one, and 0.7 to 1.6 for eight in ten. Such cells' Young's moduli average about a fifth under the measured ones, so the speeds are probably a tenth low.", "longitudinal_and_transverse_speeds_km_per_s": [5.09, 2.72], "at_300_k_w_per_m_k": 0.91, "at_high_temperature_w_per_m_k": 1.0}, "thermodynamics": {"method": "Our harmonic sums over the same r²SCAN+rVV10 modes of our DFT code, at constant volume.", "known_error": "They weren't checked against measurements. They leave out anharmonicity, expansion, the glass transition and the configurational entropy.", "heat_capacity_j_per_g_k": {"100 K": 0.204, "150 K": 0.301, "200 K": 0.378, "250 K": 0.439, "300 K": 0.489, "400 K": 0.56, "500 K": 0.606, "600 K": 0.636}, "vibrational_entropy_at_300_k_j_per_k_and_mole_of_atoms": 17.9, "zero_point_energy_mev_per_atom": 85.5}, "vibrations": {"method": "Our sums over the same harmonic r²SCAN+rVV10 modes and Allen–Feldman diffusivities of our DFT code, with the cells pooled. A participation ratio is 1 where all atoms share a mode's energy equally.", "known_error": "They weren't checked against measurements. In four cells of various glasses, VASP's wavenumbers agreed within about 5 cm⁻¹ (root mean square). So small a cell describes the lowest band poorly, and overstates a localised mode's participation ratio.", "columns": ["per cent of the modes", "their mean diffusivity in mm²/s", "per cent of the conductivity at 300 K", "their mean participation ratio at Γ", "per cent of the infrared intensity at Γ, by the Born charges of every cell"], "by_wavenumber_per_cm": {"0 to 100": [9.2, 0.586, 24.1, 0.19, 1.1], "100 to 200": [16.3, 0.392, 27.7, 0.36, 6.2], "200 to 300": [13.9, 0.3, 16.8, 0.42, 6.5], "300 to 400": [12.3, 0.284, 12.6, 0.38, 7.3], "400 to 500": [11.6, 0.281, 10.2, 0.41, 11.2], "500 to 600": [7.1, 0.193, 3.7, 0.31, 4.7], "600 to 700": [4.5, 0.12, 1.2, 0.21, 4.5], "700 to 800": [4.8, 0.107, 0.9, 0.16, 6.7], "800 to 900": [4.5, 0.071, 0.4, 0.09, 10.6], "900 to 1000": [7.9, 0.145, 1.1, 0.17, 23.2], "1000 to 1100": [6.6, 0.216, 1.1, 0.15, 14.8], "1100 to 1200": [1.0, 0.198, 0.1, 0.06, 2.8], "1200 to 1300": [0.1, 0.035, 0.0, 0.02, 0.2]}}, "dielectric_response": {"method": "Perturbation theory in r²SCAN+rVV10 by our DFT code, on a shifted 2×2×2 mesh, with the ions' part from the harmonic modes at Γ. One soft mode can dominate that part in a cell, so these are medians over every cell.", "known_error": "These weren't themselves checked against measurements. In 356 oxide cells both constants were a median 2% above those of a method in VASP, whose static constant erred by about 25% against measured oxides. That one was 1.6 to 1.8 times too high for five of nine films with much La or Zr, and only 0.4 to 0.6 of the four highest measured constants, those of Nb₂O₅, SrTa₂O₆, LaLuO₃ and a bismuth borate.", "electronic_dielectric_constant": 3.01, "static_dielectric_constant": 11.4, "mean_born_charges_e": {"Al": 2.76, "La": 3.98, "O": -1.94, "Si": 3.21}}, "run_times": ["r²SCAN+rVV10 relaxation, perturbation theory with a field and Allen–Feldman sums in our DFT code, 6 runs (97 to 102 atoms): 314 to 602 s each on 16 vCPUs (AMD EPYC)."]}